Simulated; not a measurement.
{"formula": "SrCeAs2", "space_group": "P6_3/mmc", "property": "orbital make-up of the electronic states", "method": {"name": "r²SCAN+rVV10, with Löwdin's projections of the states", "program": "our DFT code", "known_error": "In our tests on 61 crystals, our DFT code and VASP agreed within 0.05 eV on a centre and 1 point on a share nine times in ten, but another choice of orbitals often changes a share by 10 to 60% of itself, and typically moves a centre by 0.1 eV, or by 0.3 for an early metal's d and 0.7 for a metal's p."}, "notes": ["Our DFT code projects the states on free atoms' orbitals, made orthogonal by Löwdin's method, and our own script averages over energy, so counts and shares are approximate.", "A shell's centre is the mean energy of the middle 80% of its filled states, over all its element's atoms, and its marks are the means around their 10% and 90% points. Its count includes its share of the bonds, so a formally empty shell has one too.", "Energies are from the valence-band top, and states are counted down to −12 eV, or −17 for Ce 5d, As 4s and As 4p. A shell may have gaps between its marks, so its centre is a mean and needn't be a level. Weight in a distant band can pull a mark far out, and the centre too.", "The shares of the highest filled and the lowest empty state are means over any states that are degenerate with them. Those within 0.3 eV can differ, since a flatter band nearby can outweigh that state.", "The rest of the states lies in shells that aren't named, such as most elements' outer s, or in no orbital, as between the atoms. Most metals' empty p shells aren't projected on, so their neighbours' counts and shares take in part of that weight.", "The empty d shell of Sr is projected on for the shares, and not for the counts.", "The d shells of Sr and Ce are wide enough to take in part of the neighbours' states, so their weight in the filled states can be too high.", "These states are calculated without spin–orbit coupling, which would split Ce 4f.", "The remaining notes are on the crystal's structure and ground state.", "r²SCAN leaves the 4f electron of trivalent Ce at the Fermi level, which can make an insulator a metal. A partly filled 4f shell has several states in r²SCAN, and a calculation can end in one that is up to 0.1 eV per atom above the lowest."], "caution": "The crystal's structure or ground state is in some doubt; see the notes after the results.", "values": {"filled_shells": {"Ce 5d": {"electrons_per_atom": 2.3, "centre_eV": null, "lower_mark_eV": null, "upper_mark_eV": -0.8}, "Ce 4f": {"electrons_per_atom": 1.0, "centre_eV": -0.51, "lower_mark_eV": -1.4, "upper_mark_eV": -0.1}, "As 4s": {"electrons_per_atom": 1.6, "centre_eV": -9.33, "lower_mark_eV": -9.7, "upper_mark_eV": -8.8}, "As 4p": {"electrons_per_atom": 4.0, "centre_eV": -1.29, "lower_mark_eV": -2.4, "upper_mark_eV": -0.4}}, "shares_within_0.3_eV_of_the_valence_band_top_percent": {"As 4p": 52, "Ce 4f": 37, "Sr 4d": 7, "Ce 5d": 3, "the rest": 1}, "shares_within_0.3_eV_of_the_conduction_band_bottom_percent": {"Ce 4f": 96, "Ce 5d": 2, "Sr 4d": 1}, "shares_of_the_highest_filled_state_percent": {"Ce 4f": 49, "As 4p": 44, "Sr 4d": 6, "the rest": 1}, "shares_of_the_lowest_empty_state_percent": {"Ce 4f": 97, "Sr 4d": 2}}, "structure": {"cell": {"a": 4.291, "c": 14.221}, "sites": [["Sr", "2c", "1/3", "2/3", 0.25], ["Ce", "2a", 0, 0, 0], ["As", "4f", "1/3", "2/3", 0.6097]], "relaxed_in": "r²SCAN+rVV10", "starting_structure": "a calculated one, made by putting other elements into a structure from the Materials Project or the Crystallography Open Database and relaxing it with the learned potential PET-OMat"}, "ground_state": {"method": "r²SCAN+rVV10", "program": "our DFT code", "energy_above_hull_meV_per_atom": 22, "magnetic_order": "none"}, "notes_on_the_results": {"notes": ["Part of Ce 5d lies far down, among the s bands, which pull its lower mark down to −8.7 eV, and can pull its centre too, which comes out at −2.22 eV, so neither is given as a value.", "The remaining notes are on the crystal's structure and ground state.", "The crystal lies 22 meV per atom above another structure of this formula, one from Alexandria in space group R-3m.", "At its size, the gap in r²SCAN+rVV10 is typically 20 to 40% too narrow, by our tests, and can be under half the real one.", "Its Ce comes out tetravalent, with no moment, which is doubtful in a compound without N, O, F or Cl: in our tests Ce was trivalent in all 30 such compounds that had a gap and a measured structure, though most of their formulas ask for that. So the real crystal, if it exists, may have moments on Ce, and then a narrower gap or none, whatever the method's usual error."]}, "run_times": {"this_property": ["Our DFT code, r²SCAN+rVV10 single point with density of states, 2 runs (8 atoms, 192 k-points, 900-point k-mesh for the density of states): 21 to 22 s each on 16 vCPUs (Intel Xeon).", "Of these, the runs added for the analysis of the shells (methods run: r²SCAN+rVV10) used 5.9 vCPU-minutes.", "Of these, the runs added for the analysis of the band edges (methods run: r²SCAN+rVV10) used 5.6 vCPU-minutes.", "A calculation may also rest on runs that weren't added for it."]}}